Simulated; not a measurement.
{"material": "amorphous As₁₇Ge₁₀Se₇₃", "nominal_atomic_percent": {"As": 17.0, "Ge": 10.0, "Se": 73.0}, "how_its_cells_were_made": "A learned potential (a NEP) cooled 6 melts of about 100 atoms (starting temperature 1200 K) at 0.7 K/ps, under 0.3 GPa, and another, PET-MAD, annealed them. VASP, in r²SCAN+rVV10 without spin, then relaxed each glass's atoms and volume at 0 K. The melts were cooled under a load, which was chosen to bring six trial glasses near their measured densities. So fast a quench leaves more disorder than a real glass has, and the composition may really crystallise or unmix.", "cell": "Number 5 of 6. One cell's values scatter about the glass's.", "atoms_in_the_cell": {"As": 16, "Ge": 10, "Se": 71}, "structure": {"method": "A learned potential's quench, last relaxed in r²SCAN+rVV10 by our DFT code.", "cubic_cell_side_angstrom": 14.393, "positions_angstrom": {"As": [[12.02, 6.44, 9.15], [8.91, 3.71, 1.58], [10.32, 9.31, 10.48], [14.31, 5.06, 13.93], [7.12, 8.35, 9.84], [5.51, 2.96, 3.38], [13.34, 6.3, 4.9], [7.63, 5.73, 4.87], [6.98, 13.89, 13.3], [13.06, 9.07, 13.82], [6.79, 4.09, 12.8], [1.63, 0.96, 12.46], [11.71, 2.71, 0.38], [2.19, 1.9, 7.19], [2.9, 5.5, 7.68], [13.23, 13.17, 3.98]], "Ge": [[5.76, 3.95, 6.7], [7.19, 11.23, 1.1], [8.55, 10.62, 4.08], [1.76, 0.4, 4.05], [8.25, 1.08, 10.78], [4.35, 1.7, 0.28], [2.64, 11.96, 6.34], [8.29, 11.16, 7.45], [1.55, 7.95, 0.71], [0.06, 9.3, 5.78]], "Se": [[13.63, 9.2, 11.47], [11.17, 4.28, 2.15], [2.15, 10.07, 4.96], [7.96, 4.8, 7.07], [0.06, 13.5, 12.66], [0.2, 7.16, 6.81], [12.29, 7.21, 11.44], [12.18, 0.8, 3.12], [5.62, 1.87, 5.55], [1.36, 4.05, 6.51], [1.85, 8.32, 9.45], [3.61, 13.53, 4.8], [1.04, 1.81, 9.29], [5.96, 4.98, 0.65], [1.89, 5.96, 9.8], [3.62, 8.15, 1.84], [2.02, 7.29, 12.85], [4.35, 11.91, 8.07], [0.36, 0.89, 5.89], [5.12, 2.36, 12.54], [10.53, 1.79, 6.3], [11.35, 3.37, 11.12], [7.88, 11.65, 13.29], [7.43, 3.1, 10.07], [6.13, 6.2, 9.78], [11.99, 11.48, 2.9], [12.3, 0.05, 12.64], [8.32, 12.54, 2.69], [6.33, 10.08, 4.8], [0.52, 10.11, 0.51], [4.85, 11.59, 1.36], [11.26, 10.74, 13.88], [11.15, 13.26, 10.9], [5.86, 0.98, 2.0], [10.46, 8.13, 8.38], [10.2, 0.45, 9.47], [8.04, 3.46, 3.84], [3.95, 8.98, 8.73], [4.31, 3.73, 8.57], [7.38, 8.88, 1.48], [10.1, 0.85, 4.11], [6.97, 9.23, 6.91], [9.4, 8.89, 2.71], [2.66, 0.39, 10.34], [11.21, 5.67, 5.93], [6.57, 13.76, 10.94], [5.21, 5.69, 5.12], [0.57, 13.69, 2.33], [12.12, 3.41, 6.19], [8.54, 8.21, 11.73], [11.05, 4.44, 13.25], [5.19, 9.6, 10.66], [8.87, 1.01, 13.09], [8.09, 5.87, 1.07], [14.12, 2.86, 0.49], [12.95, 8.55, 4.08], [10.2, 5.0, 9.9], [11.91, 12.55, 0.74], [4.45, 9.59, 0.17], [13.42, 11.06, 7.01], [2.66, 2.6, 3.5], [5.54, 6.02, 12.06], [9.01, 11.26, 9.67], [2.85, 3.31, 1.23], [2.22, 4.96, 13.17], [0.92, 12.03, 8.0], [10.05, 11.13, 5.83], [5.62, 13.87, 7.89], [3.11, 14.15, 13.95], [0.3, 6.2, 1.68], [7.5, 13.25, 6.6]]}}, "density": {"method": "The volume that VASP's r²SCAN+rVV10 gave after the learned potential's quench.", "known_error": "It was about 4% under the measured density in 32 chalcogenide glasses and films.", "g_per_cm3": 4.19}, "thermal_conductivity": {"method": "Calculated by the harmonic theory of Allen and Feldman, in r²SCAN+rVV10 without spin, by our plane-wave PAW DFT code. That relaxed the cell's atoms again at its volume, to 0.003 eV/Å, and found its force constants by perturbation theory, at 300 eV and Γ. They were interpolated to 4×4×4 wavevectors, with the long-ranged forces of the Born charges. A mode's diffusivity sums its couplings to the others by the heat flux, and we gave that sum's delta function a Gaussian's standard deviation of 0.39 meV, which is four spacings of the lower half of the modes. The modes have Bose–Einstein statistics, and the structure is frozen at every temperature. Anharmonicity, the long free paths of sound waves, any electrons' heat and a film's interfaces are left out.", "known_error": "It usually reads low, and it failed its check on changes. For about 35 chalcogenide glasses and films at room temperature, it gave a median of about 0.75 of the measured value, and 0.6 to 1.15 for eight in ten. Most bulk selenides read about 0.7, as did Ge₂Sb₂Te₅, the best-measured film, while one laboratory's films and two Te-rich glasses mostly read high. It followed the changes among bulk Ge–Ga–Se glasses, but among like tellurides it did worse than assuming none. Other temperatures are unchecked, and many such glasses soften or crystallise below 600 K.", "at_300_k_w_per_m_k": 0.141, "along_x_y_and_z_at_300_k_w_per_m_k": [0.145, 0.133, 0.146], "by_temperature_w_per_m_k": {"100 K": 0.128, "150 K": 0.136, "200 K": 0.139, "250 K": 0.14, "300 K": 0.141, "400 K": 0.142, "500 K": 0.143, "600 K": 0.143}}, "dielectric_response": {"method": "Perturbation theory in r²SCAN+rVV10 by our DFT code, on one shifted k-point, with the ions' part from the harmonic modes at Γ. One soft mode can dominate that part in a cell.", "known_error": "These weren't checked against measurements, and defect levels in a quenched cell's gap can inflate them. In 99 chalcogenide cells the electronic constant was a median 6% above that of a method in VASP, and the static one 9%.", "electronic_dielectric_constant": 7.12, "static_dielectric_constant": 10.8, "mean_born_charges_e": {"As": 1.75, "Ge": 2.45, "Se": -0.74}}, "run_times": ["r²SCAN+rVV10 relaxation, perturbation theory with a field and Allen–Feldman sums in our DFT code (97 atoms): 989 s on 16 vCPUs (AMD EPYC)."]}